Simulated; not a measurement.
{"series": "dissociative adsorption, as the site's atoms change (reaction: SiH₃CH₃(g) → SiH₂CH₃* + H*; crystal: Si; face: (001)-2×1; cover of the other sites: H; site: the two atoms of one dimer)", "what_changes": "the site's atoms", "about": "These values are gathered from the members' own records, and the series may have further members that aren't given here. A pair of members is compared in the methods that have both. The methods disagree on it if two put it in opposite orders, each by more than any stated margin, and it's otherwise too close to tell if one is within that margin. Signs are counted likewise. A percentage is null where the mean size is within the margin. Agreement between methods doesn't show that they're right.", "quantities": [{"quantity": "the barrier from the lowest earlier minimum on the surface to the saddle, in eV", "methods_and_checks": ["Plane-wave PAW DFT on slabs in the DFT code, with no zero-point terms. A learned potential proposed the structures, r²SCAN+rVV10 converged them, and any other method is a single point on those. This sort of step missed our check against measurements. Against 3 measured activation energies of hydrides' and HCl's sticking on Si(001) and Ge(001), with zero-point terms added and the lowest of our mechanisms for each, r²SCAN+rVV10 was off by 0.33 eV on average (98% of their mean size), and too low in each. On the same structures the error was 0.26 eV (77%) in HSE06-D3(BJ), 0.21 eV (62%) in rev-vdW-DF2, 0.19 eV (57%) in RPBE. An apparent activation energy of sticking is only a rough measure of the saddle's energy from the gas. RPBE has no dispersion term, so can put a state that dispersion binds, as it does a large adsorbed molecule, far too high. The methods' agreement is therefore also counted without it. A value “on a cluster” is a hybrid's on the slab, corrected to the named method on a cluster that is cut from it, and so isn't independent of that hybrid's."], "members": [{"member": "at the two atoms of one dimer (bare Ge and bare Ge)", "r²SCAN+rVV10": 0.51, "CCSD(T) on a cluster": 0.62, "HSE06-D3(BJ)": 0.55, "rev-vdW-DF2": 0.63, "RPBE": 0.66, "ωB97M-V": 0.68}, {"member": "at the two atoms of one dimer (bare Si and bare Ge)", "r²SCAN+rVV10": 0.3, "CCSD(T) on a cluster": 0.41, "HSE06-D3(BJ)": 0.34, "rev-vdW-DF2": 0.4, "RPBE": 0.41, "ωB97M-V": 0.45}, {"member": "at the two atoms of one dimer (bare Si and bare Si)", "r²SCAN+rVV10": 0.22, "CCSD(T) on a cluster": 0.32, "HSE06-D3(BJ)": 0.22, "rev-vdW-DF2": 0.29, "RPBE": 0.31, "ωB97M-V on a cluster": 0.33}], "agreement": {"margin": 0.03, "all methods but CCSD(T) on a cluster and RPBE and ωB97M-V on a cluster": {"on_each_member's_sign": {"agree": 3, "disagree": 0}, "on_each_pair's_order": {"agree": 3, "disagree": 0}}, "all methods": {"on_each_member's_sign": {"agree": 3, "disagree": 0}, "on_each_pair's_order": {"agree": 3, "disagree": 0}}, "HSE06-D3(BJ) against r²SCAN+rVV10": {"on_each_member's_sign": {"agree": 3, "disagree": 0}, "on_each_pair's_order": {"agree": 3, "disagree": 0}, "mean_difference": 0.0267, "mean_absolute_difference_as_percent_of_the_mean_size": 7.8, "mean_absolute_difference_in_changes_between_members_as_percent_of_their_mean_size": 13.8}, "rev-vdW-DF2 against r²SCAN+rVV10": {"on_each_member's_sign": {"agree": 3, "disagree": 0}, "on_each_pair's_order": {"agree": 3, "disagree": 0}, "mean_difference": 0.0967, "mean_absolute_difference_as_percent_of_the_mean_size": 28.2, "mean_absolute_difference_in_changes_between_members_as_percent_of_their_mean_size": 17.2}, "ωB97M-V against r²SCAN+rVV10": {"on_each_member's_sign": {"agree": 2, "disagree": 0}, "on_each_pair's_order": {"agree": 1, "disagree": 0}, "mean_difference": 0.16, "mean_absolute_difference_as_percent_of_the_mean_size": 39.5, "mean_absolute_difference_in_changes_between_members_as_percent_of_their_mean_size": 9.5}, "CCSD(T) on a cluster against r²SCAN+rVV10": {"on_each_member's_sign": {"agree": 3, "disagree": 0}, "on_each_pair's_order": {"agree": 3, "disagree": 0}, "mean_difference": 0.107, "mean_absolute_difference_as_percent_of_the_mean_size": 31.1, "mean_absolute_difference_in_changes_between_members_as_percent_of_their_mean_size": 3.4}, "RPBE against r²SCAN+rVV10": {"on_each_member's_sign": {"agree": 3, "disagree": 0}, "on_each_pair's_order": {"agree": 3, "disagree": 0}, "mean_difference": 0.117, "mean_absolute_difference_as_percent_of_the_mean_size": 34.0, "mean_absolute_difference_in_changes_between_members_as_percent_of_their_mean_size": 20.7}}}, {"quantity": "the largest rise on the whole way from the reactants to the products, any desorption included, in eV", "methods_and_checks": ["Plane-wave PAW DFT on slabs in the DFT code, with no zero-point terms. A learned potential proposed the structures, r²SCAN+rVV10 converged them, and any other method is a single point on those. This sort of step missed our check against measurements. Against 3 measured activation energies of hydrides' and HCl's sticking on Si(001) and Ge(001), with zero-point terms added and the lowest of our mechanisms for each, r²SCAN+rVV10 was off by 0.33 eV on average (98% of their mean size), and too low in each. On the same structures the error was 0.26 eV (77%) in HSE06-D3(BJ), 0.21 eV (62%) in rev-vdW-DF2, 0.19 eV (57%) in RPBE. An apparent activation energy of sticking is only a rough measure of the saddle's energy from the gas. RPBE has no dispersion term, so can put a state that dispersion binds, as it does a large adsorbed molecule, far too high. The methods' agreement is therefore also counted without it. A value “on a cluster” is a hybrid's on the slab, corrected to the named method on a cluster that is cut from it, and so isn't independent of that hybrid's."], "members": [{"member": "at the two atoms of one dimer (bare Ge and bare Ge)", "r²SCAN+rVV10": 0.51, "CCSD(T) on a cluster": 0.62, "HSE06-D3(BJ)": 0.55, "rev-vdW-DF2": 0.63, "RPBE": 0.7, "ωB97M-V": 0.68}, {"member": "at the two atoms of one dimer (bare Si and bare Ge)", "r²SCAN+rVV10": 0.3, "CCSD(T) on a cluster": 0.41, "HSE06-D3(BJ)": 0.34, "rev-vdW-DF2": 0.4, "RPBE": 0.41, "ωB97M-V": 0.45}, {"member": "at the two atoms of one dimer (bare Si and bare Si)", "r²SCAN+rVV10": 0.22, "CCSD(T) on a cluster": 0.32, "HSE06-D3(BJ)": 0.22, "rev-vdW-DF2": 0.29, "RPBE": 0.31, "ωB97M-V on a cluster": 0.33}], "agreement": {"margin": 0.03, "all methods but CCSD(T) on a cluster and RPBE and ωB97M-V on a cluster": {"on_each_member's_sign": {"agree": 3, "disagree": 0}, "on_each_pair's_order": {"agree": 3, "disagree": 0}}, "all methods": {"on_each_member's_sign": {"agree": 3, "disagree": 0}, "on_each_pair's_order": {"agree": 3, "disagree": 0}}, "HSE06-D3(BJ) against r²SCAN+rVV10": {"on_each_member's_sign": {"agree": 3, "disagree": 0}, "on_each_pair's_order": {"agree": 3, "disagree": 0}, "mean_difference": 0.0267, "mean_absolute_difference_as_percent_of_the_mean_size": 7.8, "mean_absolute_difference_in_changes_between_members_as_percent_of_their_mean_size": 13.8}, "rev-vdW-DF2 against r²SCAN+rVV10": {"on_each_member's_sign": {"agree": 3, "disagree": 0}, "on_each_pair's_order": {"agree": 3, "disagree": 0}, "mean_difference": 0.0967, "mean_absolute_difference_as_percent_of_the_mean_size": 28.2, "mean_absolute_difference_in_changes_between_members_as_percent_of_their_mean_size": 17.2}, "ωB97M-V against r²SCAN+rVV10": {"on_each_member's_sign": {"agree": 2, "disagree": 0}, "on_each_pair's_order": {"agree": 1, "disagree": 0}, "mean_difference": 0.16, "mean_absolute_difference_as_percent_of_the_mean_size": 39.5, "mean_absolute_difference_in_changes_between_members_as_percent_of_their_mean_size": 9.5}, "CCSD(T) on a cluster against r²SCAN+rVV10": {"on_each_member's_sign": {"agree": 3, "disagree": 0}, "on_each_pair's_order": {"agree": 3, "disagree": 0}, "mean_difference": 0.107, "mean_absolute_difference_as_percent_of_the_mean_size": 31.1, "mean_absolute_difference_in_changes_between_members_as_percent_of_their_mean_size": 3.4}, "RPBE against r²SCAN+rVV10": {"on_each_member's_sign": {"agree": 3, "disagree": 0}, "on_each_pair's_order": {"agree": 3, "disagree": 0}, "mean_difference": 0.13, "mean_absolute_difference_as_percent_of_the_mean_size": 37.9, "mean_absolute_difference_in_changes_between_members_as_percent_of_their_mean_size": 34.5}}}, {"quantity": "the saddle's energy from the gas, in eV", "methods_and_checks": ["Plane-wave PAW DFT on slabs in the DFT code, with no zero-point terms. A learned potential proposed the structures, r²SCAN+rVV10 converged them, and any other method is a single point on those. This sort of step missed our check against measurements. Against 3 measured activation energies of hydrides' and HCl's sticking on Si(001) and Ge(001), with zero-point terms added and the lowest of our mechanisms for each, r²SCAN+rVV10 was off by 0.33 eV on average (98% of their mean size), and too low in each. On the same structures the error was 0.26 eV (77%) in HSE06-D3(BJ), 0.21 eV (62%) in rev-vdW-DF2, 0.19 eV (57%) in RPBE. An apparent activation energy of sticking is only a rough measure of the saddle's energy from the gas. RPBE has no dispersion term, so can put a state that dispersion binds, as it does a large adsorbed molecule, far too high. The methods' agreement is therefore also counted without it. A value “on a cluster” is a hybrid's on the slab, corrected to the named method on a cluster that is cut from it, and so isn't independent of that hybrid's."], "members": [{"member": "at the two atoms of one dimer (bare Ge and bare Ge)", "r²SCAN+rVV10": 0.05, "CCSD(T) on a cluster": 0.17, "HSE06-D3(BJ)": 0.0, "rev-vdW-DF2": 0.21, "RPBE": 0.7, "ωB97M-V": 0.15}, {"member": "at the two atoms of one dimer (bare Si and bare Ge)", "r²SCAN+rVV10": -0.22, "CCSD(T) on a cluster": -0.1, "HSE06-D3(BJ)": -0.29, "rev-vdW-DF2": -0.08, "RPBE": 0.4, "ωB97M-V": -0.16}, {"member": "at the two atoms of one dimer (bare Si and bare Si)", "r²SCAN+rVV10": -0.25, "CCSD(T) on a cluster": -0.09, "HSE06-D3(BJ)": -0.37, "rev-vdW-DF2": -0.15, "RPBE": 0.32, "ωB97M-V on a cluster": -0.2}], "agreement": {"margin": 0.03, "all methods but CCSD(T) on a cluster and RPBE and ωB97M-V on a cluster": {"on_each_member's_sign": {"agree": 2, "disagree": 0, "too_close_to_tell": 1}, "on_each_pair's_order": {"agree": 2, "disagree": 0, "too_close_to_tell": 1}}, "all methods": {"on_each_member's_sign": {"agree": 0, "disagree": 2, "too_close_to_tell": 1}, "on_each_pair's_order": {"agree": 2, "disagree": 0, "too_close_to_tell": 1}}, "HSE06-D3(BJ) against r²SCAN+rVV10": {"on_each_member's_sign": {"agree": 2, "disagree": 0, "too_close_to_tell": 1}, "on_each_pair's_order": {"agree": 2, "disagree": 0, "too_close_to_tell": 1}, "mean_difference": -0.08, "mean_absolute_difference_as_percent_of_the_mean_size": 46.2, "mean_absolute_difference_in_changes_between_members_as_percent_of_their_mean_size": 23.3}, "rev-vdW-DF2 against r²SCAN+rVV10": {"on_each_member's_sign": {"agree": 3, "disagree": 0}, "on_each_pair's_order": {"agree": 2, "disagree": 0, "too_close_to_tell": 1}, "mean_difference": 0.133, "mean_absolute_difference_as_percent_of_the_mean_size": 76.9, "mean_absolute_difference_in_changes_between_members_as_percent_of_their_mean_size": 20.0}, "ωB97M-V against r²SCAN+rVV10": {"on_each_member's_sign": {"agree": 2, "disagree": 0}, "on_each_pair's_order": {"agree": 1, "disagree": 0}, "mean_difference": 0.08, "mean_absolute_difference_as_percent_of_the_mean_size": 59.3, "mean_absolute_difference_in_changes_between_members_as_percent_of_their_mean_size": 14.8}, "CCSD(T) on a cluster against r²SCAN+rVV10": {"on_each_member's_sign": {"agree": 3, "disagree": 0}, "on_each_pair's_order": {"agree": 2, "disagree": 0, "too_close_to_tell": 1}, "mean_difference": 0.133, "mean_absolute_difference_as_percent_of_the_mean_size": 76.9, "mean_absolute_difference_in_changes_between_members_as_percent_of_their_mean_size": 13.3}, "RPBE against r²SCAN+rVV10": {"on_each_member's_sign": {"agree": 1, "disagree": 2}, "on_each_pair's_order": {"agree": 2, "disagree": 0, "too_close_to_tell": 1}, "mean_difference": 0.613, "mean_absolute_difference_as_percent_of_the_mean_size": 353.8, "mean_absolute_difference_in_changes_between_members_as_percent_of_their_mean_size": 26.7}}}, {"quantity": "the adsorption energy, in eV", "methods_and_checks": ["Plane-wave PAW DFT on slabs in the DFT code, with no zero-point terms. A learned potential proposed the structures, r²SCAN+rVV10 converged them, and any other method is a single point on those. This sort of step missed our check against measurements. Against 3 measured activation energies of hydrides' and HCl's sticking on Si(001) and Ge(001), with zero-point terms added and the lowest of our mechanisms for each, r²SCAN+rVV10 was off by 0.33 eV on average (98% of their mean size), and too low in each. On the same structures the error was 0.26 eV (77%) in HSE06-D3(BJ), 0.21 eV (62%) in rev-vdW-DF2, 0.19 eV (57%) in RPBE. An apparent activation energy of sticking is only a rough measure of the saddle's energy from the gas. RPBE has no dispersion term, so can put a state that dispersion binds, as it does a large adsorbed molecule, far too high. The methods' agreement is therefore also counted without it. A value “on a cluster” is a hybrid's on the slab, corrected to the named method on a cluster that is cut from it, and so isn't independent of that hybrid's."], "members": [{"member": "at the two atoms of one dimer (bare Ge and bare Ge)", "r²SCAN+rVV10": -0.46, "CCSD(T) on a cluster": -0.45, "HSE06-D3(BJ)": -0.56, "rev-vdW-DF2": -0.41, "RPBE": 0.04, "ωB97M-V": -0.53}, {"member": "at the two atoms of one dimer (bare Si and bare Ge)", "r²SCAN+rVV10": -0.53, "CCSD(T) on a cluster": -0.52, "HSE06-D3(BJ)": -0.63, "rev-vdW-DF2": -0.48, "RPBE": -0.01, "ωB97M-V": -0.6}, {"member": "at the two atoms of one dimer (bare Si and bare Si)", "r²SCAN+rVV10": -0.47, "CCSD(T) on a cluster": -0.42, "HSE06-D3(BJ)": -0.59, "rev-vdW-DF2": -0.45, "RPBE": 0.01, "ωB97M-V on a cluster": -0.54}], "agreement": {"margin": 0.03, "all methods but CCSD(T) on a cluster and RPBE and ωB97M-V on a cluster": {"on_each_member's_sign": {"agree": 3, "disagree": 0}, "on_each_pair's_order": {"agree": 1, "disagree": 0, "too_close_to_tell": 2}}, "all methods": {"on_each_member's_sign": {"agree": 0, "disagree": 1, "too_close_to_tell": 2}, "on_each_pair's_order": {"agree": 1, "disagree": 0, "too_close_to_tell": 2}}, "HSE06-D3(BJ) against r²SCAN+rVV10": {"on_each_member's_sign": {"agree": 3, "disagree": 0}, "on_each_pair's_order": {"agree": 2, "disagree": 0, "too_close_to_tell": 1}, "mean_difference": -0.107, "mean_absolute_difference_as_percent_of_the_mean_size": 21.9, "mean_absolute_difference_in_changes_between_members_as_percent_of_their_mean_size": 28.6}, "rev-vdW-DF2 against r²SCAN+rVV10": {"on_each_member's_sign": {"agree": 3, "disagree": 0}, "on_each_pair's_order": {"agree": 1, "disagree": 0, "too_close_to_tell": 2}, "mean_difference": 0.04, "mean_absolute_difference_as_percent_of_the_mean_size": 8.2, "mean_absolute_difference_in_changes_between_members_as_percent_of_their_mean_size": 42.9}, "ωB97M-V against r²SCAN+rVV10": {"on_each_member's_sign": {"agree": 2, "disagree": 0}, "on_each_pair's_order": {"agree": 1, "disagree": 0}, "mean_difference": -0.07, "mean_absolute_difference_as_percent_of_the_mean_size": 14.1, "mean_absolute_difference_in_changes_between_members_as_percent_of_their_mean_size": 0.0}, "CCSD(T) on a cluster against r²SCAN+rVV10": {"on_each_member's_sign": {"agree": 3, "disagree": 0}, "on_each_pair's_order": {"agree": 2, "disagree": 0, "too_close_to_tell": 1}, "mean_difference": 0.0233, "mean_absolute_difference_as_percent_of_the_mean_size": 4.8, "mean_absolute_difference_in_changes_between_members_as_percent_of_their_mean_size": 57.1}, "RPBE against r²SCAN+rVV10": {"on_each_member's_sign": {"agree": 0, "disagree": 1, "too_close_to_tell": 2}, "on_each_pair's_order": {"agree": 1, "disagree": 0, "too_close_to_tell": 2}, "mean_difference": 0.5, "mean_absolute_difference_as_percent_of_the_mean_size": 102.7, "mean_absolute_difference_in_changes_between_members_as_percent_of_their_mean_size": 57.1}}}, {"quantity": "the reaction energy, in eV", "methods_and_checks": ["Plane-wave PAW DFT on slabs in the DFT code, with no zero-point terms. A learned potential proposed the structures, r²SCAN+rVV10 converged them, and any other method is a single point on those. This sort of step missed our check against measurements. Against 3 measured activation energies of hydrides' and HCl's sticking on Si(001) and Ge(001), with zero-point terms added and the lowest of our mechanisms for each, r²SCAN+rVV10 was off by 0.33 eV on average (98% of their mean size), and too low in each. On the same structures the error was 0.26 eV (77%) in HSE06-D3(BJ), 0.21 eV (62%) in rev-vdW-DF2, 0.19 eV (57%) in RPBE. An apparent activation energy of sticking is only a rough measure of the saddle's energy from the gas. RPBE has no dispersion term, so can put a state that dispersion binds, as it does a large adsorbed molecule, far too high. The methods' agreement is therefore also counted without it. A value “on a cluster” is a hybrid's on the slab, corrected to the named method on a cluster that is cut from it, and so isn't independent of that hybrid's."], "members": [{"member": "at the two atoms of one dimer (bare Ge and bare Ge)", "r²SCAN+rVV10": -1.88, "CCSD(T) on a cluster": -1.97, "HSE06-D3(BJ)": -1.99, "rev-vdW-DF2": -1.56, "RPBE": -1.03, "ωB97M-V": -2.0}, {"member": "at the two atoms of one dimer (bare Si and bare Ge)", "r²SCAN+rVV10": -2.18, "CCSD(T) on a cluster": -2.28, "HSE06-D3(BJ)": -2.28, "rev-vdW-DF2": -1.91, "RPBE": -1.39, "ωB97M-V": -2.3}, {"member": "at the two atoms of one dimer (bare Si and bare Si)", "r²SCAN+rVV10": -2.42, "CCSD(T) on a cluster": -2.41, "HSE06-D3(BJ)": -2.53, "rev-vdW-DF2": -2.22, "RPBE": -1.71, "ωB97M-V on a cluster": -2.46}], "agreement": {"margin": 0.03, "all methods but CCSD(T) on a cluster and RPBE and ωB97M-V on a cluster": {"on_each_member's_sign": {"agree": 3, "disagree": 0}, "on_each_pair's_order": {"agree": 3, "disagree": 0}}, "all methods": {"on_each_member's_sign": {"agree": 3, "disagree": 0}, "on_each_pair's_order": {"agree": 3, "disagree": 0}}, "HSE06-D3(BJ) against r²SCAN+rVV10": {"on_each_member's_sign": {"agree": 3, "disagree": 0}, "on_each_pair's_order": {"agree": 3, "disagree": 0}, "mean_difference": -0.107, "mean_absolute_difference_as_percent_of_the_mean_size": 4.9, "mean_absolute_difference_in_changes_between_members_as_percent_of_their_mean_size": 1.9}, "rev-vdW-DF2 against r²SCAN+rVV10": {"on_each_member's_sign": {"agree": 3, "disagree": 0}, "on_each_pair's_order": {"agree": 3, "disagree": 0}, "mean_difference": 0.263, "mean_absolute_difference_as_percent_of_the_mean_size": 12.2, "mean_absolute_difference_in_changes_between_members_as_percent_of_their_mean_size": 22.2}, "ωB97M-V against r²SCAN+rVV10": {"on_each_member's_sign": {"agree": 2, "disagree": 0}, "on_each_pair's_order": {"agree": 1, "disagree": 0}, "mean_difference": -0.12, "mean_absolute_difference_as_percent_of_the_mean_size": 5.9, "mean_absolute_difference_in_changes_between_members_as_percent_of_their_mean_size": 0.0}, "CCSD(T) on a cluster against r²SCAN+rVV10": {"on_each_member's_sign": {"agree": 3, "disagree": 0}, "on_each_pair's_order": {"agree": 3, "disagree": 0}, "mean_difference": -0.06, "mean_absolute_difference_as_percent_of_the_mean_size": 3.1, "mean_absolute_difference_in_changes_between_members_as_percent_of_their_mean_size": 20.4}, "RPBE against r²SCAN+rVV10": {"on_each_member's_sign": {"agree": 3, "disagree": 0}, "on_each_pair's_order": {"agree": 3, "disagree": 0}, "mean_difference": 0.783, "mean_absolute_difference_as_percent_of_the_mean_size": 36.3, "mean_absolute_difference_in_changes_between_members_as_percent_of_their_mean_size": 25.9}}}]}